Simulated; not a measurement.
{"formula": "Sr2CuZnGa2", "space_group": "Ibam", "property": "relaxed structure and formation energy", "method": {"name": "r²SCAN", "program": "dft", "known_error": "On alloys and other crystals with few anions or none in our tests, it missed measured formation enthalpies by 0.05 eV per atom and volumes by 1.5% on average. Its competing phases and elements may have used any of our builds. Put on one zero, their energies agreed within 0.13 meV per atom in nine of ten, but about one magnetic run in fifty ended in another state."}, "notes": ["A learned potential took the relaxation's first steps, and DFT finished it. No distortion of lower symmetry was looked for, except any that an order of spins or orbitals brings, so the crystal may be unstable against one.", "The hull is built from a list of measured and predicted phases of these elements, in the same method. Most of those were relaxed by a learned potential and then loosely by DFT, which in a few left the potential's cell as it was.", "In our tests the cohesive energies of 22 transition metals missed by 0.4 eV per atom on average, and a compound carries its elements' errors in proportion.", "The states at the Fermi level are averaged over about 0.1 eV.", "The formation energy is relative to fcc Sr (ferromagnetic in r²SCAN, unlike the real metal; the moments lower that metal by about 8 meV per Sr atom), fcc Cu, hcp Zn and α-Ga.", "Our list of phases has no other structure of this formula, so none was compared."], "values": {"formation_energy_eV_per_atom": -0.35, "energy_above_hull_meV_per_atom": 47, "cohesive_energy_eV_per_atom": 2.79, "band_gap_eV": 0.0, "states_at_fermi_level_per_eV_per_atom": 0.52, "unenhanced_sommerfeld_coefficient_mJ_per_K2_per_mol_of_atoms": 1.23, "density_g_per_cm3": 5.15, "volume_Å3_per_atom": 23.82, "magnetic_order": "none", "dimensions_of_bonding": 3, "is_polar": false, "nearest_neighbours_Å": {"Cu–Ga": 2.54, "Zn–Ga": 2.62, "Sr–Zn": 3.21}, "neighbours": {"Sr": "2 Zn at 3.21 Å, 2 Cu at 3.23 Å, 6 Ga at 3.25 to 3.65 Å and 4 Sr at 4.07 Å", "Cu": "4 Ga at 2.54 Å, 2 Cu at 3.14 Å, 2 Zn at 3.14 Å and 4 Sr at 3.23 Å [distorted cuboctahedron]", "Zn": "4 Ga at 2.62 Å, 2 Zn at 3.14 Å, 2 Cu at 3.14 Å and 4 Sr at 3.21 Å", "Ga": "2 Cu at 2.54 Å, 2 Zn at 2.62 Å and 6 Sr at 3.25 to 3.65 Å"}, "lowest_mixture_of_other_formulas": [{"formula": "SrGa2", "space_group": "P6/mmm", "share_of_atoms": 0.306, "formation_energy_eV_per_atom": -0.602, "structure_is_from": "the Materials Project"}, {"formula": "Sr8Ga7", "space_group": "P2_13", "share_of_atoms": 0.278, "formation_energy_eV_per_atom": -0.481, "structure_is_from": "the Materials Project"}, {"formula": "SrCu2Zn3", "space_group": "Cmcm", "share_of_atoms": 0.25, "formation_energy_eV_per_atom": -0.209, "structure_is_from": "Alexandria"}, {"formula": "SrCu2Zn", "space_group": "R-3m", "share_of_atoms": 0.167, "formation_energy_eV_per_atom": -0.161, "structure_is_from": "OQMD"}], "energy_above_that_mixture_meV_per_atom": 47}, "structure": {"cell": {"a": 6.279, "b": 14.518, "c": 6.272}, "sites": [["Sr", "8j", 0.2482, 0.3393, 0], ["Cu", "4a", 0, 0, 0.25], ["Zn", "4b", 0.5, 0, 0.25], ["Ga", "8j", 0.2397, 0.0908, 0]], "relaxed_in": "r²SCAN", "before_relaxation": {"source": "a calculated one from the Alexandria database", "space_group": "Ibam", "cell": {"a": 6.352, "b": 14.485, "c": 6.379}, "sites": [["Sr", "8j", 0.2478, 0.3382, 0], ["Cu", "4a", 0, 0, 0.25], ["Zn", "4b", 0.5, 0, 0.25], ["Ga", "8j", 0.2393, 0.0924, 0]]}}, "notes_on_the_results": {"notes": ["No lower state came from starting with parallel spins."]}, "run_times": {"relaxation_and_ground_state": ["The learned potential PET-MAD, first guess at the structure, which DFT may not use (12 atoms): 16 s on 4 vCPUs (AMD EPYC).", "r²SCAN single point, 4 runs (12 atoms): from 12 s (120 k-points, light settings) to 21 s (120 k-points, spin-polarised, light settings) on 4 vCPUs (AMD EPYC), summing to 67 s.", "r²SCAN single point (12 atoms, 320 k-points): 11 s on 16 vCPUs (AMD EPYC).", "r²SCAN relaxation, 2 runs (12 atoms): 13 s (147 k-points, 5 steps) and 17 s (320 k-points, 4 steps) on 16 vCPUs (AMD EPYC).", "r²SCAN single point with band energies (12 atoms, 160 k-points, bands at 169 k-points): 25 s on 16 vCPUs (AMD EPYC).", "Together these used 23 vCPU-minutes."]}}